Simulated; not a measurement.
{"formula": "CaTe3O8", "space_group": "C2/c", "property": "Seebeck coefficient against doping and temperature", "of": {"carriers": "electrons"}, "method": {"name": "Boltzmann equation at a constant relaxation time, on HSE06's bands with spin–orbit coupling, as our own script fitted them to its levels and r²SCAN's", "program": "The DFT code and BoltzTraP2 26.3.1", "known_error": "In our only tests with gaps over 1 eV in r²SCAN, on three oxides and TiCoSb, whose gaps reach 2.2 eV, it fell short of all 14 measured coefficients, typically by a third. Our checks add no k-points between the lines that a note describes, so a value can occasionally be off by several times what they show, above all where many bands cross near an edge, as in a supercell."}, "notes": ["Each mass is that of one parabolic band with as many electrons and the same conductivity or Seebeck coefficient.", "The values without an axis are for grains of all orientations side by side. In so low a symmetry the axes are the conductivity's principal ones, which are found anew at each doping and temperature.", "While one sign of carrier conducts, the coefficient depends on how the relaxation time changes with energy, and not on its length. The second set of values has scattering in proportion to the density of states, which in doped crystals missed measurements by more, nearly always falling short, and sometimes had the wrong sign.", "Doping only moves the Fermi level in the static crystal's bands, which is crude at 10²¹ per cm³. Phonon drag and polarons are left out, and whether the crystal can be so doped or so heated isn't calculated.", "The remaining notes are on the crystal's structure and ground state.", "The gap in r²SCAN is typically 20 to 30% too narrow, by our tests."], "values": {"net_doping_per_cm3": [1e+18, 1e+19, 1e+20, 1e+21], "seebeck_coefficient_microvolt_per_K": {"300 K": [-425, -237, -123, -62], "600 K": [-596, -402, -236, -106], "900 K": [-686, -489, -300, -134]}, "seebeck_coefficient_with_scattering_by_density_of_states_microvolt_per_K": {"300 K": [-356, -166, -20, -31], "600 K": [-466, -270, -97, -49], "900 K": [-551, -354, -171, -77]}, "seebeck_coefficient_by_axis_microvolt_per_K": {"best conducting": {"300 K": [-432, -245, -134, -65], "600 K": [-610, -416, -248, -110], "900 K": [-696, -499, -310, -138]}, "second": {"300 K": [-419, -230, -112, -50], "600 K": [-575, -381, -214, -80], "900 K": [-656, -459, -270, -99]}, "third": {"300 K": [-411, -221, -96, -70], "600 K": [-568, -375, -215, -119], "900 K": [-677, -480, -297, -150]}}, "conductivity_over_relaxation_time_1e18_per_ohm_m_s": {"300 K": [0.052, 0.5, 4.1, 30], "600 K": [0.039, 0.39, 3.5, 28], "900 K": [0.032, 0.32, 3.1, 26]}, "conductivity_over_relaxation_time_by_axis_1e18_per_ohm_m_s": {"best conducting": {"300 K": [0.087, 0.86, 7.6, 62], "600 K": [0.073, 0.73, 6.9, 58], "900 K": [0.063, 0.63, 6.2, 54]}, "second": {"300 K": [0.038, 0.36, 2.8, 17], "600 K": [0.026, 0.26, 2.2, 14], "900 K": [0.019, 0.19, 1.7, 12]}, "third": {"300 K": [0.03, 0.28, 1.9, 11], "600 K": [0.019, 0.18, 1.5, 11], "900 K": [0.014, 0.14, 1.3, 11]}}, "fermi_level_above_the_conduction_band_bottom_eV": {"300 K": [-0.06, 0.01, 0.11, 0.25], "600 K": [-0.2, -0.08, 0.06, 0.24], "900 K": [-0.38, -0.2, -0.02, 0.22]}, "conductivity_mass_in_electron_masses": {"300 K": [0.55, 0.56, 0.68, 0.95], "600 K": [0.72, 0.73, 0.79, 1.0], "900 K": [0.88, 0.88, 0.92, 1.1]}, "seebeck_mass_in_electron_masses": {"300 K": [0.59, 0.61, 1.0, 2.1], "600 K": [1.1, 1.1, 1.4, 1.9], "900 K": [1.5, 1.5, 1.6, 1.7]}, "highest_power_factor_over_relaxation_time_1e10_W_per_m_K2_s": {"300 K": 14, "600 K": 33, "900 K": 48}, "doping_at_that_power_factor_per_cm3": {"300 K": 5e+20, "600 K": 6e+20, "900 K": 7e+20}, "seebeck_coefficient_at_that_power_factor_microvolt_per_K": {"300 K": -94, "600 K": -134, "900 K": -161}, "with_a_coefficient_of_at_least_100_microvolt_per_K": {"highest_power_factor_over_relaxation_time_1e10_W_per_m_K2_s": {"300 K": 14}, "doping_at_that_power_factor_per_cm3": {"300 K": 4e+20}, "seebeck_coefficient_at_that_power_factor_microvolt_per_K": {"300 K": -101}}, "gap_of_these_bands_eV": 3.65}, "structure": {"cell": {"a": 12.58, "b": 5.693, "c": 10.031, "beta": 115.74}, "sites": [["Ca", "4e", 0, 0.4382, 0.25], ["Te", "4a", 0, 0, 0], ["Te", "8f", 0.2161, 0.0881, 0.858], ["O", "8f", 0.0804, 0.2181, 0.6619], ["O", "8f", 0.0989, 0.2415, 0.118], ["O", "8f", 0.1047, 0.0917, 0.4078], ["O", "8f", 0.1842, 0.3954, 0.9104]], "relaxed_in": "r²SCAN", "starting_structure": "a measured one from the Crystallography Open Database"}, "ground_state": {"method": "r²SCAN", "program": "dft", "energy_above_hull_meV_per_atom": 0, "magnetic_order": "none"}, "notes_on_the_results": {"notes": ["The bands are r²SCAN's, corrected by a fit to HSE06's own levels at 36 k-points. Near the edges the fit misses a point that is left out of it by about 3 meV, on average.", "The bands have a gap of 3.65 eV, against a gap of 2.89 eV in r²SCAN with spin–orbit coupling.", "Within 0.3 eV of their bottom, the conduction bands have minima at the zone-boundary point k = (1, 0, 0) (one valley) and at the zone-boundary point k = (1, 0, 0) (one valley, 0.23 eV higher). Here k is in the reciprocal axes of the conventional cell. Valleys with a barrier of under 15 meV between them count as one. Where two bands cross, the interpolation can make the crossing look like a valley.", "The sums count the calculated bands' states within 1.2 eV of the band edges, with BoltzTraP2's limit on the Fermi function's argument (fd._FD_XMAX) set to 60. For the second set, our script finds the mean squared velocity at each energy in bins of 0.005 meV, on up to eight randomly shifted k-meshes.", "BoltzTraP2 interpolated the bands from 1,030 k-points that symmetry leaves distinct, and misses further points near the edges by about 1 meV. The crystal's lattice planes lie up to 9.0 Å apart, so each k-point near a band edge was put on a line of 12 across the zone, at right angles to those planes. As a check, the sums were repeated with lines of half as many, and with a Fourier series that is smoother from one line to the next, each time with other random shifts. That changes the given tables of Seebeck coefficients and conductivities by 1% or less, with a coefficient's size taken as at least 86 μV/K and at most 500.", "The highest power factor is sought among the dopings of 10¹⁷ to 10²¹ per cm³ that give the coefficient the carriers' own sign, and leave the Fermi level within 0.5 eV of the gap. At 300 K its coefficient is under 100 μV/K in size, so the carriers' own conduction of heat would leave a poor thermoelectric.", "The remaining notes are on the crystal's structure and ground state.", "An estimate puts this formula's other structure higher. It rests on a stored DFT result in the DFT code's r²SCAN+rVV10, shifted by a fit to the scale of the DFT code's r²SCAN. Only the shift depends on a structure that a learned potential relaxed."]}, "run_times": {"this_property": ["r²SCAN+SOC single point with band energies, 11 runs (24 atoms, 30 k-points): from 15 s (bands at 6 k-points) to 61 s (bands at 66 k-points) on 16 vCPUs (AMD EPYC), summing to 7.5 min.", "Gaussian-process model of a hybrid's correction to the bands, 3 runs: 2 s each on 4 vCPUs (AMD EPYC), summing to 6 s.", "HSE06+SOC single point with band energies, 4 runs (24 atoms, 12 k-points, light settings): from 60 s (bands at 6 k-points) to 84 s (bands at 9 k-points) on 32 vCPUs (AMD EPYC), summing to 4.8 min.", "r²SCAN+SOC single point with band energies, 8 runs (24 atoms, 30 k-points): from 98 s (bands at 74 k-points) to 4.2 min (bands at 73 k-points) on 16 vCPUs (Intel Xeon), summing to 21 min.", "BoltzTraP2, band interpolation and Boltzmann transport, 3 runs (24 atoms, 10 bands): from 22 s to 35 s (both of those: 1,030 irreducible k-points) on 4 vCPUs (AMD EPYC), summing to 86 s.", "BoltzTraP2, band interpolation and search for valleys (24 atoms, 10 bands, 450 irreducible k-points): 13 s on 4 vCPUs (AMD EPYC).", "Together these used 10 vCPU-hours."]}}